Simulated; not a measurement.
{"formula": "CaB2C", "space_group": "P4_2/mbc", "property": "relaxed structure and formation energy", "method": {"name": "r²SCAN", "program": "dft", "known_error": "On alloys and other crystals with few anions or none in our tests, it missed measured formation enthalpies by 0.05 eV per atom and volumes by 1.5% on average. Its competing phases and elements may have used any of our builds. Put on one zero, their energies agreed within 0.13 meV per atom in nine of ten, but about one magnetic run in fifty ended in another state."}, "notes": ["A learned potential took the relaxation's first steps, and DFT finished it. No distortion of lower symmetry was looked for, except any that an order of spins or orbitals brings, so the crystal may be unstable against one.", "The hull is built from a list of measured and predicted phases of these elements, in the same method. Most of those were relaxed by a learned potential and then loosely by DFT, which in a few left the potential's cell as it was.", "The states at the Fermi level are averaged over about 0.1 eV.", "A label such as B1 counts that element's sites, in the structure's order.", "The formation energy is relative to fcc Ca, α-rhombohedral B and graphite.", "Our list of phases has no other structure of this formula, so none was compared."], "values": {"formation_energy_eV_per_atom": -0.348, "energy_above_hull_meV_per_atom": 68, "cohesive_energy_eV_per_atom": 5.87, "band_gap_eV": 0.0, "states_at_fermi_level_per_eV_per_atom": 0.24, "unenhanced_sommerfeld_coefficient_mJ_per_K2_per_mol_of_atoms": 0.57, "density_g_per_cm3": 2.77, "volume_Å3_per_atom": 11.06, "magnetic_order": "none", "dimensions_of_bonding": 3, "is_polar": false, "nearest_neighbours_Å": {"B–C": 1.57, "Ca–C": 2.64}, "neighbours": {"Ca": "4 C (2 at 2.64 and 2 at 2.68 Å) and 10 B at 2.68 to 2.85 Å", "B1": "2 C at 1.61 Å and 2 B at 1.77 and 2.09 Å", "B2": "1 C at 1.57 Å and 2 B at 1.77 and 1.85 Å", "C": "3 B (1 at 1.57 and 2 at 1.61 Å) and 4 Ca (2 at 2.64 and 2 at 2.68 Å)"}, "shortest_distances_of_other_pairs_Å": {"Ca–Ca": 3.49}, "lowest_mixture_of_other_formulas": [{"formula": "CaB2C2", "space_group": "I4/mcm", "share_of_atoms": 0.625, "formation_energy_eV_per_atom": -0.431, "structure_is_from": "the Materials Project"}, {"formula": "CaB4", "space_group": "P4/mbm", "share_of_atoms": 0.312, "formation_energy_eV_per_atom": -0.466, "structure_is_from": "the Materials Project"}, {"formula": "Ca", "share_of_atoms": 0.062}], "energy_above_that_mixture_meV_per_atom": 68}, "structure": {"cell": {"a": 6.757, "c": 7.749}, "sites": [["Ca", "8g", 0.1853, 0.6853, 0.25], ["B", "8h", 0.0352, 0.1502, 0], ["B", "8h", 0.0977, 0.4045, 0], ["C", "8h", 0.1766, 0.959, 0]], "relaxed_in": "r²SCAN", "before_relaxation": {"source": "a calculated one from the Alexandria database", "space_group": "P4_2/mbc", "cell": {"a": 6.769, "c": 7.792}, "sites": [["Ca", "8g", 0.1855, 0.6855, 0.25], ["B", "8h", 0.0344, 0.1506, 0], ["B", "8h", 0.0972, 0.4051, 0], ["C", "8h", 0.1768, 0.959, 0]]}}, "notes_on_the_results": {"notes": ["Through its 4 C, Ca shares edges with 2 Ca, and corners with 8 Ca (Ca–C–Ca 82 to 157°). That count leaves out B.", "No moments survive from a start with parallel spins."]}, "run_times": {"relaxation_and_ground_state": ["The learned potential PET-MAD, first guess at the structure, which DFT may not use (32 atoms): 13 s on 4 vCPUs (AMD EPYC).", "r²SCAN single point, 2 runs (32 atoms): 15 s (96 k-points, light settings) and 18 s (36 k-points, spin-polarised) on 4 vCPUs (AMD EPYC).", "r²SCAN single point, 2 runs (32 atoms): 12 s (96 k-points, spin-polarised, light settings) and 14 s (256 k-points) on 16 vCPUs (AMD EPYC).", "r²SCAN relaxation (32 atoms, 108 k-points, 6 steps): 12 s on 16 vCPUs (AMD EPYC).", "r²SCAN single point with band energies (32 atoms, 128 k-points, bands at 88 k-points): 21 s on 16 vCPUs (Intel Xeon).", "Together these used 19 vCPU-minutes."]}}